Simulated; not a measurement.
{"material": "amorphous Y₀.₆Si₀.₄O₁.₇ on GaN", "family": "amorphous insulators on GaN and silicon carbide", "design": {"channel": "GaN", "host": "Y", "guest": "Si", "share": 0.4, "nitrogen": 0}, "what": "one cell of amorphous Y₀.₆Si₀.₄O₁.₇", "formula": "Y24O68Si16", "method": "Quenched from the melt with the learned potential PET-MAD, which also gave the vibrations, and relaxed with its cell in r²SCAN (our DFT code). The gap with vibrations is from one snapshot, so its difference from the gap at rest is noisy. A gap is at Γ. It passes over one filled level for every 20 anions, and up to as many empty ones that are spread over fewer than ten atoms. The optical permittivity is from r²SCAN in VASP.", "check_against_measurements": {"summary": "Barriers for holes were compared with 18 photoemission values from three groups, mostly of simple oxides on GaN. A change of insulator within one group's values was 0.63 eV off, against 1.03 eV for predicting no change, but among the metal oxides alone it was hardly better than predicting no change. Barriers for electrons failed the same check (1.6 eV off, no better than no change), and oxynitrides, the interface's own dipole and the other properties are unchecked.", "properties": {"barrier for holes": {"bar": "missed, with an error in a change of 0.63 eV, where 0.5 was allowed and predicting no change gives 1.03", "least_change_taken_as_resolved": "0.65 eV"}}, "failed": {"barrier for electrons": "an error in a change of 1.63 eV, against a bar of 0.50 and 1.60 for predicting no change"}}, "known_limit": "Against 12 measured cases on GaN and SiC, ten of this method's conduction edges were within about 0.8 eV, as often high as low. MgO's was about 3 eV too low, and that of an oxide of Al and Ti 1.5 eV too high. So a change in the barrier for electrons between insulators was no better than predicting none.", "caveats": ["By our own rule, a cell is partly crystallised if its cations' strongest Bragg peak is over half a perfect crystal's. Glassy ones have 0.15 to 0.4 of it, and some lie between.", "The hybrid's gaps of these glasses can miss those of real films by about 2 eV either way. Silica's is 9.9 eV against a measured 8.9 (Afanas'ev and Stesmans, 2000), and MgO's barriers on GaN are 2.3 eV for holes and 0.1 for electrons, against a measured 1.2 and 2.8 (Supardan and colleagues, 2019)."], "quench_ps": 13.8, "partly_crystallised": false, "density_g_cm3": 4.091, "optical_permittivity_zz": 3.167, "gap_ev": {"r2scan": 4.722, "hse06": 5.762, "dielectric_dependent_pbe0": 7.121, "dielectric_dependent_pbe0_with_vibrations": 6.663}, "cations": {"Si": {"anions_around": 4.0, "median_bond_angstrom": 1.628}, "Y": {"anions_around": 6.708, "median_bond_angstrom": 2.327}}, "largest_force_left_ev_angstrom": 0.048, "structure_from_learned_potential": {"lattice_angstrom": [[11.457, 0.0, 0.0], [0.0, 11.457, 0.0], [0.0, 0.0, 11.457]], "sites_fractional": [["O", 0.2504, 0.1187, 0.9773], ["O", 0.5581, 0.763, 0.429], ["O", 0.1738, 0.0945, 0.3326], ["O", 0.5168, 0.4906, 0.1688], ["O", 0.4634, 0.0252, 0.0692], ["O", 0.7265, 0.6888, 0.0431], ["Y", 0.6145, 0.102, 0.6689], ["Y", 0.8432, 0.112, 0.951], ["Y", 0.4003, 0.6438, 0.6988], ["O", 0.015, 0.9585, 0.9426], ["Y", 0.9075, 0.7779, 0.0147], ["O", 0.5045, 0.807, 0.1361], ["O", 0.9925, 0.6491, 0.666], ["Y", 0.6897, 0.8617, 0.1497], ["Y", 0.3676, 0.3115, 0.7347], ["O", 0.6111, 0.3149, 0.2859], ["Si", 0.4424, 0.9257, 0.1688], ["Y", 0.235, 0.2697, 0.2691], ["O", 0.9586, 0.0961, 0.7779], ["O", 0.4048, 0.6074, 0.5082], ["Si", 0.0644, 0.0118, 0.3626], ["Si", 0.7511, 0.5512, 0.0238], ["Y", 0.6555, 0.9354, 0.4551], ["O", 0.7395, 0.4638, 0.1456], ["O", 0.7655, 0.0763, 0.5405], ["O", 0.9739, 0.0316, 0.2521], ["Si", 0.9627, 0.7451, 0.7662], ["O", 0.1788, 0.0025, 0.779], ["O", 0.6618, 0.4927, 0.929], ["O", 0.1408, 0.2826, 0.097], ["Si", 0.6103, 0.2019, 0.9049], ["O", 0.72, 0.2254, 0.8149], ["O", 0.8899, 0.5368, 0.9978], ["O", 0.7909, 0.7852, 0.4626], ["Y", 0.9367, 0.7496, 0.3583], ["O", 0.3112, 0.8549, 0.986], ["Si", 0.2585, 0.2569, 0.0169], ["O", 0.9432, 0.2772, 0.9254], ["O", 0.1348, 0.6175, 0.3548], ["Si", 0.8556, 0.114, 0.254], ["O", 0.9896, 0.0414, 0.4803], ["O", 0.9254, 0.5462, 0.3465], ["O", 0.568, 0.0726, 0.857], ["Y", 0.8982, 0.4027, 0.4806], ["Y", 0.9466, 0.3629, 0.0821], ["Si", 0.3871, 0.5286, 0.2189], ["Si", 0.0375, 0.9833, 0.8014], ["O", 0.1835, 0.2211, 0.7052], ["O", 0.8303, 0.7487, 0.8123], ["O", 0.6021, 0.6433, 0.6861], ["Y", 0.2238, 0.7594, 0.2616], ["O", 0.5219, 0.0849, 0.4996], ["Y", 0.643, 0.7907, 0.8002], ["Y", 0.4538, 0.486, 0.9623], ["O", 0.9193, 0.2434, 0.5854], ["O", 0.0943, 0.3916, 0.3555], ["O", 0.3385, 0.3426, 0.5439], ["O", 0.3112, 0.5539, 0.1035], ["O", 0.8681, 0.2017, 0.3726], ["O", 0.0795, 0.4796, 0.8159], ["O", 0.6335, 0.9096, 0.6538], ["O", 0.237, 0.0385, 0.5555], ["Y", 0.5282, 0.1701, 0.1814], ["Si", 0.8856, 0.1347, 0.5039], ["O", 0.3952, 0.1877, 0.3291], ["O", 0.0931, 0.8732, 0.3584], ["O", 0.3651, 0.2678, 0.1132], ["O", 0.3343, 0.8162, 0.4228], ["O", 0.2169, 0.5814, 0.6516], ["Y", 0.1393, 0.5867, 0.9813], ["O", 0.3747, 0.1124, 0.7257], ["Si", 0.0553, 0.5153, 0.2946], ["Y", 0.3528, 0.0167, 0.4108], ["O", 0.8698, 0.1924, 0.1387], ["O", 0.2925, 0.6474, 0.8798], ["Y", 0.391, 0.0101, 0.887], ["O", 0.6524, 0.5234, 0.361], ["O", 0.7755, 0.9287, 0.9979], ["O", 0.108, 0.7724, 0.1077], ["O", 0.4522, 0.4809, 0.7681], ["Y", 0.2394, 0.4845, 0.4843], ["O", 0.7412, 0.0325, 0.2677], ["O", 0.5166, 0.9795, 0.2806], ["Si", 0.4288, 0.713, 0.417], ["O", 0.3042, 0.9297, 0.2093], ["Y", 0.1644, 0.9537, 0.0632], ["O", 0.0638, 0.5101, 0.1555], ["O", 0.5104, 0.299, 0.8896], ["O", 0.041, 0.7154, 0.8809], ["O", 0.3377, 0.4363, 0.3127], ["O", 0.5568, 0.2921, 0.6404], ["Y", 0.4977, 0.283, 0.4581], ["Si", 0.0859, 0.5428, 0.6903], ["Y", 0.685, 0.6356, 0.5127], ["Si", 0.6361, 0.4488, 0.2449], ["O", 0.5007, 0.679, 0.937], ["Si", 0.2386, 0.0924, 0.681], ["O", 0.767, 0.4723, 0.5909], ["O", 0.3955, 0.6536, 0.2884], ["O", 0.8599, 0.7945, 0.2027], ["O", 0.9999, 0.8739, 0.72], ["O", 0.0519, 0.4425, 0.5935], ["Y", 0.0146, 0.2876, 0.7522], ["Si", 0.382, 0.7523, 0.9173], ["O", 0.4253, 0.8268, 0.7989], ["Y", 0.6468, 0.4312, 0.741], ["O", 0.6608, 0.1871, 0.0346], ["O", 0.2808, 0.3557, 0.9173]]}, "structure_after_r2scan": {"lattice_angstrom": [[10.911, -0.001, 0.484], [-0.001, 11.483, -0.023], [0.484, -0.023, 11.916]], "sites_fractional": [["O", 0.2549, 0.1274, 0.9706], ["O", 0.5845, 0.7791, 0.3942], ["O", 0.1776, 0.1051, 0.3648], ["O", 0.5273, 0.4801, 0.1583], ["O", 0.4737, 0.0353, 0.0468], ["O", 0.7658, 0.6559, 0.0477], ["Y", 0.5905, 0.1168, 0.6615], ["Y", 0.8226, 0.0783, 0.9678], ["Y", 0.388, 0.6541, 0.6948], ["O", 0.0085, 0.9541, 0.9512], ["Y", 0.9107, 0.7866, 0.0509], ["O", 0.4684, 0.8158, 0.1513], ["O", 0.9652, 0.6339, 0.699], ["Y", 0.6668, 0.8502, 0.2061], ["Y", 0.3502, 0.3291, 0.7258], ["O", 0.6242, 0.3106, 0.2788], ["Si", 0.4356, 0.9516, 0.1519], ["Y", 0.2337, 0.267, 0.2746], ["O", 0.941, 0.0664, 0.7825], ["O", 0.4243, 0.6389, 0.5056], ["Si", 0.0757, 0.0054, 0.3688], ["Si", 0.7705, 0.5238, 0.0083], ["Y", 0.6937, 0.921, 0.4909], ["O", 0.7549, 0.4431, 0.1325], ["O", 0.7645, 0.0873, 0.5613], ["O", 0.9985, 0.0339, 0.2546], ["Si", 0.9546, 0.7356, 0.7947], ["O", 0.185, 0.0066, 0.7886], ["O", 0.6645, 0.4945, 0.9226], ["O", 0.1282, 0.2488, 0.1188], ["Si", 0.6259, 0.2313, 0.8868], ["O", 0.7393, 0.2721, 0.7941], ["O", 0.9048, 0.4684, 0.9657], ["O", 0.8096, 0.7661, 0.4866], ["Y", 0.9552, 0.7451, 0.354], ["O", 0.3013, 0.8641, 0.9911], ["Si", 0.2501, 0.2572, 0.0259], ["O", 0.9547, 0.225, 0.9465], ["O", 0.1412, 0.6213, 0.3156], ["Si", 0.8587, 0.0945, 0.2744], ["O", 0.9773, 0.0217, 0.4789], ["O", 0.9206, 0.5456, 0.3408], ["O", 0.5941, 0.0958, 0.8491], ["Y", 0.912, 0.3954, 0.4676], ["Y", 0.9334, 0.3248, 0.0925], ["Si", 0.3953, 0.5279, 0.2175], ["Si", 0.0399, 0.9699, 0.8136], ["O", 0.1714, 0.2185, 0.7085], ["O", 0.8177, 0.7785, 0.8311], ["O", 0.603, 0.6434, 0.6747], ["Y", 0.2542, 0.7698, 0.2238], ["O", 0.5233, 0.097, 0.493], ["Y", 0.6317, 0.7845, 0.7894], ["Y", 0.4519, 0.5015, 0.9592], ["O", 0.9417, 0.242, 0.5785], ["O", 0.0915, 0.3954, 0.3402], ["O", 0.3365, 0.3709, 0.5412], ["O", 0.3207, 0.5676, 0.1141], ["O", 0.8744, 0.1932, 0.3797], ["O", 0.0806, 0.4486, 0.7784], ["O", 0.6142, 0.9172, 0.6623], ["O", 0.254, 0.0348, 0.5686], ["Y", 0.5327, 0.187, 0.1648], ["Si", 0.8921, 0.1351, 0.5089], ["O", 0.4032, 0.1987, 0.3255], ["O", 0.1117, 0.8711, 0.3607], ["O", 0.3621, 0.2733, 0.1088], ["O", 0.3485, 0.8304, 0.3922], ["O", 0.2091, 0.5988, 0.6437], ["Y", 0.1128, 0.5315, 0.9522], ["O", 0.3804, 0.126, 0.7294], ["Si", 0.0549, 0.5144, 0.2741], ["Y", 0.3647, 0.0265, 0.4097], ["O", 0.8397, 0.1596, 0.1588], ["O", 0.279, 0.6443, 0.8918], ["Y", 0.3958, 0.0164, 0.8839], ["O", 0.6435, 0.5235, 0.343], ["O", 0.767, 0.9257, 0.0607], ["O", 0.0907, 0.8112, 0.1348], ["O", 0.4371, 0.4938, 0.7702], ["Y", 0.247, 0.5111, 0.4688], ["O", 0.7604, 0.9983, 0.319], ["O", 0.5226, 0.0062, 0.246], ["Si", 0.4451, 0.7279, 0.3998], ["O", 0.2914, 0.9686, 0.1984], ["Y", 0.1409, 0.9873, 0.0819], ["O", 0.0521, 0.4927, 0.1407], ["O", 0.5079, 0.3142, 0.8756], ["O", 0.0161, 0.6882, 0.9055], ["O", 0.3406, 0.4339, 0.3079], ["O", 0.5448, 0.3046, 0.6331], ["Y", 0.5028, 0.2889, 0.4505], ["Si", 0.0753, 0.5392, 0.6753], ["Y", 0.6821, 0.6219, 0.4952], ["Si", 0.644, 0.4431, 0.2343], ["O", 0.4964, 0.6969, 0.9354], ["Si", 0.242, 0.0947, 0.6873], ["O", 0.7574, 0.4643, 0.5662], ["O", 0.4117, 0.6445, 0.2936], ["O", 0.8403, 0.7741, 0.2299], ["O", 0.0325, 0.848, 0.7463], ["O", 0.0546, 0.4746, 0.5573], ["Y", 0.9765, 0.2621, 0.769], ["Si", 0.3634, 0.7572, 0.9173], ["O", 0.4078, 0.8246, 0.7961], ["Y", 0.642, 0.4393, 0.7284], ["O", 0.6709, 0.2177, 0.0122], ["O", 0.2504, 0.3688, 0.9407]]}, "run_times": ["r²SCAN and HSE06 on the channel's crystal in our DFT code (4 atoms): 11 s on 16 vCPUs (Intel Xeon).", "melt, quench and vibrations of the glass with PET-MAD, 6 runs (108 atoms): 786 to 2,354 s each on 4 vCPUs (AMD EPYC, Intel Xeon).", "r²SCAN relaxation of the glass in our DFT code, 6 runs (108 atoms): 112 to 362 s each on 16 vCPUs (AMD EPYC, Intel Xeon).", "levels of the glass in our DFT code, once with HSE06 and twice with dielectric-dependent PBE0, 6 runs (108 atoms): 221 to 355 s each on 16 vCPUs (AMD EPYC, Intel Xeon).", "melt and quench of the insulator on the channel with PET-MAD, 10 runs (285 atoms): 1,086 to 1,793 s each on 16 vCPUs (AMD EPYC).", "r²SCAN relaxation of the stack in our DFT code, 10 runs (375 atoms): 290 to 603 s each on 16 vCPUs (AMD EPYC, Intel Xeon)."]}